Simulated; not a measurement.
{"material": "amorphous Si₀.₆Zr₀.₄O₂ on InAlAs₂", "family": "amorphous insulators on silicon, germanium and other cubic channels", "design": {"channel": "InAlAs2", "host": "Si", "guest": "Zr", "share": 0.4, "nitrogen": 0}, "what": "band alignment of amorphous Si₀.₆Zr₀.₄O₂ and InAlAs₂(001), as the mean of 10 stacks", "method": "A stack is periodic, with two abrupt interfaces on InAlAs₂(001), and has no native oxide, interlayer, hydrogen or fixed charge. Both of the channel's faces end in Al and In. The insulator has just enough extra anions to take the electrons of the faces' cut bonds. The channel is an unstrained, ordered cell of eight atoms, and not a random alloy. The insulator was melted and quenched between the faces by the learned potential PET-MAD, with every mass set to 25 u, under restraints that keep the channel whole, its back bonds free of anions, the anions apart and the film unpolarised. Then r²SCAN relaxed it for up to about eight steps at one k-point, with the channel's inner planes held, and lined up the two sides by the potentials at their atoms. The insulator's edges are medians over 6 cells of the glass alone, which PET-MAD quenched and r²SCAN relaxed. They are from PBE0 with 1/ε∞ of exact exchange, in one snapshot of PET-MAD's zero-point and 300 K vibrations. The channel's edges are HSE06's at r²SCAN's lattice, with the valence edge raised as spin–orbit coupling raises r²SCAN's. The code is our DFT code, but for the channel's lattice and spin–orbit shift and the glass's ε∞, which are VASP's. The optical permittivity is from r²SCAN in VASP.", "check_against_measurements": {"summary": "This method failed its check, against internal photoemission from one group on 12 channels and photoemission from seven groups on silicon. Between channels, a change in the insulator's conduction edge over the channel's valence edge was 0.68 eV off (root mean square), where 0.5 was allowed and predicting no change gives 0.70. A change of insulator was 0.69 eV off for electrons, against 0.64, and 0.87 for holes, against 0.92. Without silica, both were about twice as far off as predicting no change. Against internal photoemission, the conduction edges of insulators other than silica lay 0.5 eV too low on silicon, on average, and 0.5 eV too high on germanium. Barriers for holes were 0.7 eV too high on average, and Al₂O₃'s and HfO₂'s on silicon 0.9 to 2.3 eV too high. Nine of the alloy channels weren't compared, SiGe among them. The channel's gap, which the barrier for electrons subtracts, is unchecked, as are the density, the permittivity and the bonds.", "properties": {}}, "caveats": ["The potential feels no long-range field, and it sets where the ions near the interface end up, and so the interface's dipole. Melting eight pairs again in r²SCAN moved their mean barriers by up to 0.7 eV, and the standard errors leave that out.", "A stack has a gap if r²SCAN gives it over 0.3 eV at its one k-point. The others are averaged in, and the mean is unsound if they are the majority.", "By our own rule, a cell is partly crystallised if its cations' strongest Bragg peak is over half a perfect crystal's. Glassy ones have 0.15 to 0.4 of it, and some lie between.", "The hybrid's gaps of these glasses can miss those of real films by about 2 eV either way. Silica's is 9.9 eV against a measured 8.9 (Afanas'ev and Stesmans, 2000)."], "percent_of_stacks_with_a_gap": 100.0, "channel_gap_ev": 1.361, "values": {"electron_barrier_ev": 2.456, "hole_barrier_ev": 3.929, "insulator_gap_ev": 7.746, "density_g_cm3": 3.211, "optical_permittivity": 2.837}, "standard_errors_of_sampling": {"electron_barrier_ev": 0.145, "hole_barrier_ev": 0.186, "insulator_gap_ev": 0.125, "density_g_cm3": 0.059, "optical_permittivity": 0.039}, "standard_deviation_between_stacks_ev": 0.446, "with_the_glass_edges_from": {"r2scan": {"electron_barrier_ev": 1.573, "hole_barrier_ev": 2.257}, "hse06": {"electron_barrier_ev": 1.872, "hole_barrier_ev": 3.048}, "dielectric_dependent_pbe0_at_rest": {"electron_barrier_ev": 2.596, "hole_barrier_ev": 4.093}}, "partly_crystallised_but_counted_with_the_rest": {"stacks": "0 of 10", "cells_of_the_glass": "0 of 6"}, "definitions": "The barrier for holes is the channel's valence edge less the insulator's, and that for electrons is the insulator's conduction edge less the channel's. By our own rule, the glass's valence edge passes over one filled level for every 20 anions, which in oxides usually puts it 0.2 to 0.7 eV under the highest, and with nitrogen can put it further. Its conduction edge passes over up to as many empty levels that are spread over fewer than ten atoms.", "run_times": ["r²SCAN and HSE06 on the channel's crystal in our DFT code (8 atoms): 322 s on 16 vCPUs (Intel Xeon).", "melt, quench and vibrations of the glass with PET-MAD, 6 runs (105 atoms): 914 to 1,838 s each on 4 vCPUs (AMD EPYC, Intel Xeon).", "r²SCAN relaxation of the glass in our DFT code, 6 runs (105 atoms): 167 to 313 s each on 16 vCPUs (AMD EPYC).", "levels of the glass in our DFT code, once with HSE06 and twice with dielectric-dependent PBE0, 6 runs (105 atoms): 193 to 270 s each on 16 vCPUs (AMD EPYC).", "melt and quench of the insulator on the channel with PET-MAD, 10 runs (250 atoms): 1,016 to 1,370 s each on 16 vCPUs (AMD EPYC).", "r²SCAN relaxation of the stack in our DFT code, 10 runs (250 atoms): 243 to 719 s each on 16 vCPUs (AMD EPYC, Intel Xeon)."]}